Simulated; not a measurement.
{"formula": "CaMgMnCl6", "space_group": "P4_2nm", "property": "band gap", "method": {"name": "HSE06, without phonons or spin–orbit coupling", "program": "dft"}, "notes": ["Whether the gap is direct is judged in the zone of the magnetic cell, which is twice as large as the crystal's primitive cell and folds its bands.", "Excitations within a partly filled d shell can absorb light far below this gap.", "The remaining notes are on the crystal's structure and ground state.", "r²SCAN+U can choose the wrong magnetic order, or give one to a crystal that really has none."], "values": {"band_gap_eV": 5.67, "gap_type": "indirect, but nearly direct", "least_direct_gap_eV": 5.69, "sizes_of_the_largest_moments_within_atomic_spheres_μB": {"Mn": 4.52}}, "structure": {"cell": {"a": 6.135, "c": 11.627}, "sites": [["Ca", "2a", 0, 0, 0], ["Mg", "2a", 0, 0, 0.333], ["Mn", "2a", 0, 0, 0.6676], ["Cl", "4c", 0.186, 0.186, 0.4981], ["Cl", "4c", 0.202, 0.202, 0.1783], ["Cl", "4c", 0.2058, 0.2058, 0.8239]], "relaxed_in": "r²SCAN+U (U = 1.7 eV on Mn)", "starting_structure": "a calculated one from the Alexandria database"}, "ground_state": {"method": "r²SCAN+U", "program": "dft", "energy_above_hull_meV_per_atom": 27, "band_gap_eV": 4.81, "magnetic_order": "antiferromagnetic"}, "notes_on_the_results": {"on_the_method": {"known_error": "We have no test on such salts of divalent manganese, and in our tests on ten ionic halides without moments, to which it gave 4 to 6 eV, HSE06 was 1.1 to 2.6 eV narrower than the measured band gap."}}, "run_times": {"this_property": ["HSE06 single point with band energies (36 atoms, 8 k-points, bands at 6 k-points, spin-polarised): 2.3 min on 32 vCPUs (Intel Xeon)."]}}